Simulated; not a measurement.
{"formula": "Y3Pt3Ga8", "space_group": "C2/m", "property": "optical response and colour of a metal", "method": {"name": "r²SCAN", "program": "dft", "known_error": "In our tests on 21 metals, its reflectance near 633 nm missed the measured one by 4 percentage points in the median, but by 19 to 28 in copper, TiN and AuAl₂, and in an earlier test by 38 in VN."}, "notes": ["The spectrum is that of independent particles, without local fields or spin–orbit coupling. The free electrons' damping isn't calculated, but taken as 0.1 eV. The transitions between bands are smeared by 0.1 eV, and their lifetimes, which would smooth peaks and dips, are left out.", "A reflectance is a flat surface's at normal incidence, and the colour is that of its mirror reflection in daylight. They and ε are means over polarisations. The film is free-standing and has that mean ε, and the sunlight is AM1.5G. The sphere is far smaller than the wavelength, and a value for a range is a mean over photon energy.", "The lowest plasmon is taken as the first energy at which ε₁ rises through zero with an ε₂ under 2, or under 5 if that zero is sharp. The strongest peak of energy loss can lie far higher. Over 8 eV ε₁ often grazes zero, so the plasmon can be many eV wide, and another zero could have counted. Its energy hasn't been tested against measurement."], "values": {"unscreened_plasma_energy_of_free_electrons_eV": 3.35, "least_unscreened_plasma_energy_over_polarisations_eV": 2.39, "polarisation_of_plasmon_and_onset": "in the direction in which the crystal conducts best", "lowest_plasmon_eV": 14.67, "interband_onset_eV": null, "reflectance_percent": {"450 nm": 54, "550 nm": 57, "633 nm": 59, "650 nm": 59}, "permittivity_at_633_nm": {"ε1": -1.5, "ε2": 25}, "interband_ε2": {"0.5 eV": 60, "0.75 eV": 46, "1 eV": 37, "1.25 eV": 33, "1.5 eV": 32, "2 eV": 24, "3 eV": 16, "5 eV": 8.5}, "plasmonic_quality_−ε1/ε2_at_633_nm": 0.06, "colour_CIELAB": {"L*": 80, "a*": 0, "b*": 3, "C*": 3}, "sunlight_absorbed_by_an_opaque_piece_percent": 40, "daylight_through_a_10_nm_film_percent": 20, "width_of_hyperbolic_range_eV": 0.0, "absorption_of_a_small_sphere_in_water_um2_per_um3": {"400 to 700 nm": 14, "700 to 1350 nm": 3.9}, "mean_interband_ε2_from_800_to_2500_nm": 40}, "structure": {"cell": {"a": 15.609, "b": 4.301, "c": 9.269, "beta": 125.71}, "sites": [["Y", "2a", 0, 0, 0], ["Y", "4i", 0.2925, 0, 0.2914], ["Pt", "2c", 0, 0, 0.5], ["Pt", "4i", 0.3535, 0, 0.9939], ["Ga", "4i", 0.1415, 0, 0.4291], ["Ga", "4i", 0.1512, 0, 0.8685], ["Ga", "4i", 0.3433, 0, 0.713], ["Ga", "4i", 0.4995, 0, 0.3234]], "relaxed_in": "r²SCAN", "starting_structure": "a calculated one from the Alexandria database"}, "ground_state": {"method": "r²SCAN", "program": "dft", "energy_above_hull_meV_per_atom": 28, "magnetic_order": "none"}, "notes_on_the_results": {"notes": ["The free electrons' plasma energy is 3.35 eV (4.5 along b, 2.8 at 22° from a and 2.4 at 57° from c). The plasmon is given for light polarised in the direction in which the crystal conducts best. With the transitions between bands, the lowest plasmon lies at 14.67 eV, where that polarisation's ε₁ rises through zero and ε₂, with the free electrons' part, is 0.67.", "For light polarised in the direction in which the crystal conducts best, the ε₂ of the transitions between bands is already over 1 at 0.3 eV, the lowest energy that is looked at, so no onset is given. A clear window, in which it stays under 1 just above the plasmon, is looked for only where the plasmon lies under 5 eV.", "At 633 nm, by axis, ε is −7.3 + 20i along b, −2.8 + 30i at 20° from a and 5.6 + 24i at 16° from c. Depending on the polarisation, the reflectance runs from 53 to 62%, a contrast of 8 points by the unrounded values.", "The absorption of a small sphere of it in water has no strong, clear peak between 0.5 and 5 eV, but rises to 62 μm² per μm³ by 5 eV. The sphere's plasmon needs ε₁ near −3.5 and a small ε₂.", "From 0.35 eV to 2.88 eV, ε₁ is negative for one polarisation and positive for another. But to count as hyperbolic it has to be larger in size than ε₂ in both, and no such range is 0.05 eV wide. Within that stretch it comes nearest at 0.84 eV, where ε is −22 + 52i along b and 17 + 35i at 16° from a."]}, "run_times": {"this_property": ["r²SCAN single point with independent-particle optics (14 atoms, 240 k-points, 120-point k-mesh for the optics, 201 bands, k·p interpolation between the k-points): 69 s on 16 vCPUs (AMD EPYC)."]}}